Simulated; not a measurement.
{"formula": "AgGaCl4", "space_group": "P-42c", "property": "refractive index and optical absorption", "method": {"name": "r²SCAN+rVV10 by independent particles, moved to HSE06's gap, without excitons, local fields, phonons or spin–orbit coupling", "program": "dft", "known_error": "In our tests on 54 crystals with direct gaps over 1.2 eV, it missed the refractive index measured below the gap by 3% on average, while Abbe numbers were about a quarter too high, and absorption near the edge was often only half the measured."}, "notes": ["The onsets rest on HSE06's gap, which is too narrow in such halides, and leave out excitons, which lower a real edge and so take back part of that error. In our tests on five, that gap lay from 1.5 eV under the measured edge of absorption to 0.3 above it.", "The remaining notes are on the crystal's structure and ground state.", "r²SCAN+rVV10 puts Cu's and Ag's filled d levels too high, so such a compound's gap is typically 1 to 2 eV too narrow, and can close."], "caution": "Some of these results are doubtful; see the notes after them.", "structure": {"cell": {"a": 5.471, "c": 11.029}, "sites": [["Ag", "2e", 0, 0, 0], ["Ga", "2b", 0.5, 0, 0.25], ["Cl", "8n", 0.2479, 0.282, 0.6378]], "relaxed_in": "r²SCAN+rVV10", "starting_structure": "a guess, made by putting other elements into another crystal's structure, and relaxing or resizing it with learned potentials"}, "values": {"refractive_index_at_long_wavelengths": 1.73, "electronic_permittivity": 3.0, "refractive_index_at_589_nm": 1.76, "refractive_index_at_589_nm_by_polarisation": {"across c": 1.75, "along c": 1.77}, "birefringence_at_long_wavelengths": 0.012, "birefringence_at_589_nm": 0.015, "abbe_number": 39, "onset_of_direct_absorption_at_1_per_μm_eV": 4.7, "onset_above_band_gap_eV": 0.05, "onset_of_direct_absorption_at_10_per_μm_eV": 5.69, "direct_absorption_at_589_nm_per_μm": 0, "efficiency_of_an_ideal_solar_cell_0.5_μm_thick_by_direct_absorption_percent": 0.0}, "ground_state": {"method": "r²SCAN+rVV10", "program": "dft", "energy_above_hull_meV_per_atom": 25, "magnetic_order": "none"}, "notes_on_the_results": {"notes": ["Every transition is moved up by 1.09 eV, which makes the least direct gap 4.64 eV, as in HSE06. That is also its band gap.", "The transition across r²SCAN+rVV10's least direct gap, at Γ, is allowed: its Kane energy 2|p|²/m is 1.41 eV, as a mean over polarisations (2.1 across c and 0.00 along c). That is summed over the 2 transitions within about 0.03 eV of the lowest.", "Some polarisation reaches 1 per μm at 4.67 eV, and at 4.79 eV all of them do, a spread of 0.12 eV. By axis, it is first reached at 4.67 eV across c and 4.79 eV along c.", "Up to 12 eV, the mean ε₂, smoothed by 0.1 eV, has peaks of 0.97 at 5.9 eV, 2.1 at 6.9 eV, 5.1 at 9.6 eV and 4.6 at 10.9 eV.", "Spin–orbit coupling, which is left out, narrows the band gap by 0.09 eV, and may move the onsets by as much.", "The remaining notes are on the crystal's structure and ground state.", "The crystal lies 25 meV per atom above another structure of this formula, one built by analogy with a form of LiGaCl₄, in space group P2_1/c."]}, "run_times": {"this_property": ["HSE06 single point with band energies (12 atoms, 16 k-points, bands at 3 k-points): 28 s on 16 vCPUs (Intel Xeon).", "r²SCAN+rVV10 single point with independent-particle optics (12 atoms, 75 k-points, 120 bands, k·p interpolation between the k-points): 61 s on 4 vCPUs (Intel Xeon).", "r²SCAN+rVV10 single point with independent-particle optics (12 atoms, 75 k-points, 1 k-point for the optics, 30 empty bands): 38 s on 4 vCPUs (Intel Xeon).", "Together these used 14 vCPU-minutes."]}}